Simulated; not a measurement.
{"formula": "FeOCl", "space_group": "Pmmn", "property": "the band gap in the modified Becke–Johnson potential, a semilocal stand-in for a hybrid", "method": {"name": "the mBJ potential, starting from the crystal as relaxed in r²SCAN+U+rVV10 (U = 2.5 eV on Fe)", "program": "VASP 6.6.1", "run_in": "mBJ", "in_general": "Tran and Blaha's potential (2009) is made for gaps. It is self-consistent on the ground state's structure and magnetic order, without spin–orbit coupling. In our tests against measured gaps, it erred by 0.2 eV without bias for 29 common s–p semiconductors, where r²SCAN was 0.55 too low. mBJ averaged 0.7 too low for wide-gap insulators, 0.4 for empty d shells and 1.3 for copper(I). Open d shells can be far off. VASP gives the potential and its levels, and our own scripts find the band edges.", "caveats": ["The authors of mBJ fitted its two parameters to the measured band gaps of 23 solids, and this crystal may have been among them."]}, "structure": {"origin_choice": 2, "cell": {"a": 3.297, "b": 3.779, "c": 7.9}, "sites": [["Fe", "2a", 0.25, 0.25, 0.1155], ["O", "2b", 0.25, 0.75, 0.048], ["Cl", "2b", 0.25, 0.75, 0.668]], "relaxed_in": "r²SCAN+U+rVV10 (U = 2.5 eV on Fe)", "starting_structure": "a measured one from the Crystallography Open Database"}, "values": {"band_gap_in_mBJ_in_eV": 2.23, "excess_of_the_least_direct_gap_over_the_band_gap_in_mBJ_in_eV": 0.03}, "notes_on_the_results": {"notes": ["Band gap in mBJ, by VASP, on the structure and in the magnetic order that r²SCAN+U+rVV10 gave: 2.23 eV, indirect. The least direct gap is 2.26 eV. That is in the zone of the magnetic cell, which is twice as large as the crystal's primitive cell and folds its bands.", "The potential's strength c, which follows from the cell's mean of |∇ρ|/ρ, is 1.39. Becke and Johnson's own potential has c = 1.", "Band gap in r²SCAN+U+rVV10 itself, by our DFT code in the ground state: 2.14 eV, indirect.", "Moments within atomic spheres in mBJ: Fe 3.92 μB (r²SCAN+U+rVV10 has 3.89), O 0.24 μB (r²SCAN+U+rVV10 has 0.18), Cl 0.21 μB (r²SCAN+U+rVV10 has 0.18)."]}, "run_times": {"this_calculation": ["VASP, mBJ ground state and band-edge search, including its r²SCAN start (12 atoms, 63 k-points, spin-polarised): 25 min on 16 vCPUs (AMD EPYC)."]}}